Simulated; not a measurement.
{"material": "amorphous SiO₂/largely crystalline HfO₂ with an oxide layer of 75% Y and 25% Ta", "family": "dipole layers between amorphous silica and largely crystalline hafnia", "design": {"dopant": "Y", "codopant": "Ta", "share": 25}, "added_cations_1e14_per_cm2": {"Ta": 1.81, "Y": 5.44}, "method": "Learned potentials made this structure. NEP89 quenched the two films, and PET-MAD relaxed them, and then, with every mass set to 25 u, melted the middle of the stack at 5000 K, held it at 3200 K for 4.5 ps, cooled it to 1400 K in 9 ps and then to 100 K, and relaxed it. r²SCAN at 500 eV (PAW, Γ point, dipole correction) then relaxed it for up to 12 steps, towards 0.12 eV/Å. Atoms tagged 0 stayed where the potentials put them, and those tagged 2 moved as one body. The undoped stacks' and crystalline oxides' values were calculated beforehand in the DFT code, with the same PAW files. A threshold shift is the vacuum step of a blank, which is the same stack with a layer of HfO₂, less this stack's.", "check_against_measurements": "This method missed its check: for six elements, differences between mean shifts were 0.32 V off, where 0.25 was allowed and predicting no change gives 0.44. That supports a large change's direction, and not its size. The other quantities are unchecked. Measured with Y alone, in other stacks: −0.14 V for 0.1 nm of its oxide, and −0.22 V for 0.7 nm (Zheng et al., IEEE Transactions on Electron Devices, 2022).", "limits": "There is no silicon channel, gate metal or fixed charge, and the layer was put at the interface by hand. The potentials have no explicit long-range electrostatics. PET-MAD's energies favour large dipoles more than r²SCAN's do, so it probably exaggerates differences between layers. The slab's free faces can set its gap. The melt's height is fixed by an assumed volume for each oxide, which the added thickness mostly repeats.", "note": "This is one small glass. Its step scatters from glass to glass by 0.6 to 1.2 V, depending on the layer, so only the mean of many is a prediction. A state's shares are as the DFT code divides it among the atoms, and another division would give other shares.", "zero_of_the_shifts": "The blank only adds HfO₂ to HfO₂, which should shift nothing, yet its vacuum step lies 0.26 ± 0.05 V from that of the stack with no layer, for an unknown cause. So the zero of these shifts is unsure by about that much, and those from the blank were mostly more negative than the measured ones. This layer's mean shift is negative from the blank and positive from the stack with no layer, so the calculation doesn't show which way it moves a threshold.", "threshold_shift_of_all_cells_V": {"mean": -0.205, "standard_error": 0.072, "cells": 128, "mean_from_the_stack_with_no_layer": 0.06}, "r2SCAN": {"vacuum_step_hafnia_less_silica_eV": -1.529, "slab_gap_eV": 4.411, "highest_filled_state_shares": {"O": 0.95, "Si": 0.04, "Hf": 0.0, "Y": 0.02, "Ta": 0.0}, "lowest_empty_state_shares": {"O": 0.41, "Si": 0.0, "Hf": 0.59, "Y": 0.0, "Ta": 0.0}, "threshold_shift_V": -0.329, "largest_force_left_eV_per_angstrom": 0.241, "dopants": {"Ta": {"effective_coordination_number": 3.88, "oxygen_bond_angstrom": 1.863, "share_of_its_oxygens_on_Si": 0.12, "share_of_its_oxygens_on_Hf": 0.25}, "Y": {"effective_coordination_number": 4.88, "oxygen_bond_angstrom": 2.248, "share_of_its_oxygens_on_Si": 0.48, "share_of_its_oxygens_on_Hf": 0.32}}, "Si_O_Si_bridges": 42, "oxygens_on_one_Si": 12, "O_O_bonds": 0}, "structure_from_the_learned_potentials": {"cell_angstrom": [10.5, 10.5, 30.0], "elements": "O O Si O Si O O O O O Si Si O O O O O O O Si O O Si O O O O O Si O O O O Si O Si O Si O O Si O O O Si O O O Si O Si Si Si Si Si O O O O O O O O O Si Si Si Si O Si O Si Hf O O O Hf Hf O O O O O O Hf Hf O O O O O O O O O O O O O O O Hf Hf O O Hf Hf O O Hf Hf O O O Hf O O Hf Hf Hf O Hf O O O O O Hf O O Hf Hf O Hf O O O O Hf Hf O O Hf Hf O O O Y O Y O Y O Y O O Ta O Y O O Y O Ta O O", "tags": "0001001101111000001110110011010100000101011001001011111111001111100000001122122121212221211112212222221121111222212211221121211222112111121211121111111111111111111111", "positions_angstrom": [[3.497, 2.172, 6.527], [4.709, 10.22, 8.854], [0.591, 2.062, 8.888], [7.324, 2.513, 9.254], [2.102, 1.363, 6.537], [1.678, 7.81, 5.429], [6.979, 1.846, 13.199], [1.36, 0.013, 14.592], [9.574, 1.588, 8.545], [8.136, 0.753, 10.957], [7.288, 3.991, 9.805], [9.781, 4.917, 11.35], [6.426, 4.317, 11.137], [1.025, 2.388, 5.871], [9.637, 4.157, 6.62], [4.038, 8.484, 6.081], [7.383, 0.137, 8.496], [5.687, 0.768, 6.687], [4.542, 8.542, 11.129], [5.475, 5.501, 11.84], [10.462, 6.09, 10.477], [10.448, 8.305, 9.162], [4.487, 1.029, 9.804], [8.869, 4.11, 10.284], [1.365, 6.654, 7.809], [8.922, 6.267, 8.24], [8.26, 7.498, 10.337], [2.329, 7.732, 10.074], [2.509, 8.99, 6.187], [6.182, 9.634, 16.264], [2.26, 10.498, 5.662], [3.026, 0.864, 10.41], [4.19, 7.248, 8.457], [8.236, 1.189, 9.364], [9.948, 6.637, 5.894], [6.011, 10.142, 7.828], [7.526, 5.428, 6.2], [3.921, 7.412, 10.11], [5.747, 3.474, 6.601], [4.64, 1.941, 17.257], [4.978, 2.168, 7.141], [8.661, 8.144, 12.858], [0.767, 2.018, 10.482], [4.911, 2.234, 8.784], [9.001, 5.64, 6.748], [6.44, 6.828, 11.974], [5.216, 6.1, 6.561], [1.629, 1.094, 8.085], [6.248, 8.195, 17.101], [0.963, 3.523, 8.248], [4.847, 9.068, 12.667], [9.54, 7.033, 9.49], [2.702, 0.663, 13.882], [1.696, 0.977, 11.345], [8.002, 7.092, 11.865], [4.288, 5.981, 10.832], [5.313, 4.868, 13.284], [0.936, 10.11, 11.694], [6.573, 4.87, 8.654], [2.074, 9.091, 7.739], [6.324, 9.926, 12.618], [5.512, 1.219, 11.029], [9.875, 2.385, 14.948], [2.163, 1.694, 12.735], [6.794, 0.861, 11.939], [6.244, 4.941, 7.047], [4.938, 7.596, 7.089], [1.471, 7.997, 8.735], [6.199, 8.6, 7.361], [1.042, 6.544, 6.21], [1.518, 5.007, 5.926], [0.704, 3.779, 6.646], [9.816, 9.127, 20.463], [9.687, 5.23, 18.81], [6.319, 6.611, 22.756], [9.819, 4.088, 22.566], [6.421, 3.992, 20.322], [8.069, 5.496, 23.048], [8.065, 9.375, 24.502], [9.863, 7.744, 18.889], [6.319, 4.087, 22.564], [1.026, 7.948, 20.81], [2.818, 6.611, 22.758], [1.028, 5.24, 20.87], [4.568, 5.497, 23.048], [1.067, 0.248, 23.034], [8.072, 6.936, 24.568], [8.073, 10.496, 20.878], [9.818, 1.368, 22.748], [6.287, 0.38, 19.037], [9.095, 4.922, 15.066], [9.842, 2.594, 18.793], [1.046, 2.718, 20.692], [4.566, 9.376, 24.506], [4.568, 6.936, 24.571], [8.112, 2.688, 20.785], [6.316, 9.339, 22.552], [4.567, 4.122, 24.517], [9.819, 6.614, 22.746], [4.566, 1.68, 24.563], [9.819, 9.342, 22.55], [6.319, 8.086, 24.139], [4.415, 1.25, 19.108], [2.779, 0.022, 18.98], [2.818, 9.337, 22.552], [8.116, 6.65, 19.279], [9.798, 3.854, 20.434], [9.819, 0.039, 19.014], [4.683, 2.792, 20.35], [1.067, 5.496, 23.047], [9.819, 8.084, 24.133], [1.069, 4.122, 24.519], [1.068, 1.68, 24.565], [1.535, 4.319, 15.464], [2.818, 8.085, 24.139], [2.817, 1.363, 22.747], [6.923, 8.331, 18.612], [4.352, 6.521, 19.055], [9.818, 2.83, 24.146], [6.318, 2.829, 24.144], [2.639, 2.561, 18.775], [1.008, 1.262, 19.218], [8.067, 4.122, 24.52], [8.107, 5.267, 20.869], [2.816, 4.087, 22.563], [4.491, 5.239, 20.849], [8.517, 1.236, 16.939], [4.566, 0.247, 23.032], [1.063, 6.935, 24.568], [6.318, 1.364, 22.75], [8.141, 1.334, 19.203], [2.818, 3.885, 20.403], [8.068, 1.68, 24.567], [2.808, 9.107, 20.433], [4.547, 10.469, 20.897], [2.6, 7.719, 18.914], [1.077, 10.469, 20.886], [1.067, 9.375, 24.505], [0.995, 6.571, 19.334], [8.068, 0.25, 23.033], [7.102, 3.075, 18.58], [4.846, 7.455, 17.372], [6.348, 9.296, 20.418], [2.818, 2.829, 24.142], [1.006, 1.265, 17.034], [6.313, 5.627, 19.011], [5.21, 8.103, 13.862], [2.647, 2.687, 16.527], [8.634, 5.624, 12.318], [8.544, 3.574, 16.915], [3.604, 10.032, 13.111], [7.239, 3.977, 13.725], [6.855, 3.225, 15.641], [0.242, 8.952, 13.368], [8.05, 7.964, 20.774], [0.217, 4.243, 12.474], [10.04, 0.835, 15.818], [2.708, 5.22, 18.855], [7.249, 8.575, 14.532], [0.65, 6.789, 14.004], [7.301, 7.293, 16.262], [5.861, 1.3, 15.673], [9.291, 9.836, 14.866], [0.291, 5.016, 14.292], [3.647, 1.47, 14.92], [4.684, 8.016, 20.368]]}, "structure_after_r2SCAN": {"cell_angstrom": [10.5, 10.5, 30.0], "elements": "O O Si O Si O O O O O Si Si O O O O O O O Si O O Si O O O O O Si O O O O Si O Si O Si O O Si O O O Si O O O Si O Si Si Si Si Si O O O O O O O O O Si Si Si Si O Si O Si Hf O O O Hf Hf O O O O O O Hf Hf O O O O O O O O O O O O O O O Hf Hf O O Hf Hf O O Hf Hf O O O Hf O O Hf Hf Hf O Hf O O O O O Hf O O Hf Hf O Hf O O O O Hf Hf O O Hf Hf O O O Y O Y O Y O Y O O Ta O Y O O Y O Ta O O", "tags": "0001001101111000001110110011010100000101011001001011111111001111100000001122122121212221211112212222221121111222212211221121211222112111121211121111111111111111111111", "positions_angstrom": [[3.497, 2.172, 6.527], [4.709, 10.22, 8.854], [0.591, 2.062, 8.888], [7.329, 2.51, 9.197], [2.102, 1.363, 6.537], [1.678, 7.81, 5.429], [6.859, 1.782, 13.24], [1.47, -0.016, 14.562], [9.574, 1.588, 8.545], [8.123, 0.807, 10.973], [7.285, 3.968, 9.783], [9.794, 4.928, 11.3], [6.423, 4.258, 11.117], [1.025, 2.388, 5.871], [9.637, 4.157, 6.62], [4.038, 8.484, 6.081], [7.383, 0.137, 8.496], [5.687, 0.768, 6.687], [4.539, 8.489, 11.115], [5.456, 5.458, 11.792], [10.483, 6.057, 10.396], [10.448, 8.305, 9.162], [4.479, 1.027, 9.797], [8.853, 4.086, 10.3], [1.365, 6.654, 7.809], [8.922, 6.267, 8.24], [8.332, 7.558, 10.4], [2.322, 7.71, 10.069], [2.509, 8.99, 6.187], [5.896, 9.968, 16.014], [2.26, 10.498, 5.662], [3.012, 0.887, 10.382], [4.19, 7.248, 8.457], [8.236, 1.189, 9.364], [9.948, 6.637, 5.894], [6.011, 10.142, 7.828], [7.526, 5.428, 6.2], [3.908, 7.374, 10.097], [5.747, 3.474, 6.601], [4.182, 2.503, 17.147], [4.978, 2.168, 7.141], [8.553, 8.167, 12.984], [0.746, 2.032, 10.481], [4.911, 2.234, 8.784], [9.001, 5.64, 6.748], [6.44, 6.77, 11.87], [5.216, 6.1, 6.561], [1.629, 1.094, 8.085], [5.722, 8.69, 17.013], [0.963, 3.523, 8.248], [4.888, 9.036, 12.625], [9.542, 7.042, 9.485], [2.748, 0.645, 13.823], [1.687, 0.984, 11.319], [7.982, 7.138, 11.909], [4.263, 5.929, 10.788], [5.298, 4.837, 13.227], [0.921, 10.117, 11.66], [6.573, 4.87, 8.654], [2.074, 9.091, 7.739], [6.375, 9.845, 12.512], [5.499, 1.217, 11.023], [9.286, 2.563, 14.546], [2.172, 1.686, 12.695], [6.76, 0.837, 11.943], [6.244, 4.941, 7.047], [4.938, 7.596, 7.089], [1.471, 7.997, 8.735], [6.199, 8.6, 7.361], [1.042, 6.544, 6.21], [1.518, 5.007, 5.926], [0.704, 3.779, 6.646], [9.19, 9.881, 20.319], [9.036, 5.979, 18.614], [5.698, 7.397, 22.601], [9.198, 4.874, 22.412], [5.792, 4.785, 20.208], [7.448, 6.282, 22.894], [7.444, 10.161, 24.347], [9.257, 8.518, 18.738], [5.698, 4.873, 22.41], [0.419, 8.725, 20.658], [2.197, 7.397, 22.603], [0.377, 6.02, 20.71], [3.947, 6.283, 22.893], [0.446, 1.034, 22.879], [7.451, 7.722, 24.414], [7.458, 11.266, 20.748], [9.197, 2.154, 22.593], [5.694, 1.12, 18.906], [8.907, 5.238, 15.034], [9.189, 3.354, 18.593], [0.425, 3.498, 20.484], [3.945, 10.162, 24.351], [3.948, 7.722, 24.417], [7.521, 3.458, 20.665], [5.695, 10.125, 22.398], [3.946, 4.908, 24.363], [9.198, 7.4, 22.592], [3.945, 2.466, 24.408], [9.198, 10.128, 22.396], [5.698, 8.872, 23.984], [3.814, 2.019, 19.015], [2.176, 0.78, 18.808], [2.197, 10.123, 22.397], [7.489, 7.43, 19.048], [9.171, 4.642, 20.277], [9.192, 0.8, 18.88], [4.049, 3.584, 20.226], [0.446, 6.282, 22.892], [9.198, 8.87, 23.979], [0.448, 4.908, 24.364], [0.447, 2.466, 24.41], [1.298, 4.522, 15.304], [2.197, 8.871, 23.984], [2.196, 2.149, 22.592], [6.195, 9.073, 18.533], [3.716, 7.277, 18.922], [9.197, 3.616, 23.992], [5.697, 3.615, 23.99], [2.057, 3.276, 18.554], [0.403, 2.022, 19.045], [7.446, 4.908, 24.366], [7.508, 6.047, 20.697], [2.196, 4.873, 22.408], [3.852, 6.021, 20.704], [7.805, 1.785, 16.807], [3.946, 1.033, 22.878], [0.442, 7.721, 24.414], [5.697, 2.15, 22.596], [7.519, 2.087, 19.119], [2.193, 4.643, 20.221], [7.447, 2.466, 24.412], [2.186, 9.881, 20.276], [3.924, 11.247, 20.75], [1.988, 8.503, 18.746], [0.469, 11.26, 20.719], [0.446, 10.161, 24.35], [0.386, 7.357, 19.181], [7.447, 1.036, 22.878], [6.432, 3.814, 18.492], [4.282, 8.016, 17.148], [5.723, 10.048, 20.292], [2.197, 3.615, 23.988], [0.359, 1.776, 16.858], [5.671, 6.377, 18.915], [5.273, 8.071, 13.828], [2.246, 2.798, 16.209], [8.695, 5.682, 12.305], [7.889, 4.49, 16.952], [3.722, 10.073, 13.067], [7.275, 3.907, 13.58], [6.544, 3.683, 15.502], [0.153, 9.189, 13.446], [7.439, 8.74, 20.593], [0.223, 4.316, 12.459], [9.331, 1.3, 15.811], [2.074, 6.006, 18.738], [7.174, 8.726, 14.611], [0.526, 7.027, 13.95], [6.977, 7.656, 16.656], [5.611, 1.729, 15.751], [9.064, 10.128, 14.93], [0.08, 5.278, 14.178], [3.571, 1.591, 14.849], [4.037, 8.795, 20.22]]}, "run_times": ["melt and quench of 2 cells with the learned potential PET-MAD, 64 runs (166 atoms): 3,038 to 5,411 s each on 4 vCPUs (AMD EPYC).", "r²SCAN relaxation, 128 runs (166 atoms): 117 to 782 s each on 16 vCPUs (AMD EPYC, Intel Xeon).", "HSE06 single point, 4 runs (166 atoms): 373 to 841 s each on 16 vCPUs (AMD EPYC, Intel Xeon)."]}